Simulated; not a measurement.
{"formula": "Gd3CBr5", "space_group": "P-1", "property": "Mössbauer parameters", "of": {"nucleus": "155Gd"}, "method": {"name": "r²SCAN+rVV10", "program": "dft", "known_error": "In our tests its isomer shifts missed 17 measured ones by 0.02 mm/s on average, of a range of 0.7."}, "notes": ["The parameters are for atoms at rest. Velocities are for the γ ray of 86.5 keV. The coupling is eQVzz, for the ground level's tabulated quadrupole moment Q of +1270 mb (Stone, IAEA, INDC(NDS)-0833, 2021). A site's number counts its element's sites in the structure's order.", "The isomer shift is against a source in SmPd₃, from the density at the nucleus by a straight line that is fitted to the measured shifts of 17 sites. Thirteen of those sites are in closely related silicides, and none is in an oxide. In our tests on three metals, Vzz was 0.4 to 1.6 times the measured one.", "Spin–orbit coupling is left out, which can move the gradients at and beside Gd. In our tests it moved some heavy elements' by next to nothing, and Bi's in Bi₂Se₃ by over half.", "The gradients are those of the magnetic state, whose order, uneven filling of the orbitals or slight distortion can give a site a gradient or an asymmetry that the structure's symmetry forbids.", "Where the asymmetry is near 1, the signs and Vzz's axis say little.", "The remaining notes are on the crystal's structure and ground state.", "r²SCAN+rVV10 can choose the wrong magnetic order, or give one to a crystal that really has none."], "caution": "The crystal's structure or ground state is in some doubt; see the notes after the results.", "values": {"sites": {"Gd1": {"isomer_shift_mm_per_s": 0.67, "quadrupole_coupling_mm_per_s": 5.06, "Vzz_1e21_V_per_m2": 11.5, "asymmetry": 0.95, "Vzz_axis": "at 69° to its shortest bond (to C)"}, "Gd2": {"isomer_shift_mm_per_s": 0.67, "quadrupole_coupling_mm_per_s": 5.38, "Vzz_1e21_V_per_m2": 12.2, "asymmetry": 0.99}, "Gd3": {"isomer_shift_mm_per_s": 0.56, "quadrupole_coupling_mm_per_s": -9.54, "Vzz_1e21_V_per_m2": -21.7, "asymmetry": 0.3, "Vzz_axis": "towards a neighbouring C"}}, "mean_isomer_shift_mm_per_s": 0.63}, "structure": {"cell": {"a": 7.301, "b": 8.792, "c": 8.853, "alpha": 108.08, "beta": 97.12, "gamma": 105.46}, "sites": [["Gd", "2i", 0.0241, 0.2172, 0.4191], ["Gd", "2i", 0.1107, 0.5443, 0.2673], ["Gd", "2i", 0.3972, 0.6535, 0.6997], ["C", "2i", 0.0968, 0.5343, 0.5469], ["Br", "2i", 0.094, 0.876, 0.3162], ["Br", "2i", 0.1746, 0.2261, 0.1358], ["Br", "2i", 0.2613, 0.5852, 0.9684], ["Br", "2i", 0.358, 0.9749, 0.7819], ["Br", "2i", 0.4541, 0.3129, 0.5906]], "relaxed_in": "r²SCAN+rVV10", "starting_structure": "a guess, made by putting other elements into another crystal's structure, and relaxing or resizing it with learned potentials"}, "ground_state": {"method": "r²SCAN+rVV10", "program": "dft", "energy_above_hull_meV_per_atom": 0, "magnetic_order": "antiferromagnetic"}, "notes_on_the_results": {"notes": ["At Gd2 the asymmetry is so near 1 that the quadrupole coupling and Vzz have no sign.", "No hyperfine field is given, since in our tests at Eu and Gd its contact part was 3 to 8 times the whole measured field.", "The remaining notes are on the crystal's structure and ground state.", "Learned potentials relaxed some other structures of this formula and put them higher, and DFT didn't calculate them, so one may still be lower.", "At its size, the gap in r²SCAN+rVV10 is typically 20 to 40% too narrow, by our tests, and can be under half the real one."]}, "run_times": {"this_property": ["r²SCAN+rVV10 single point with electric field gradients (18 atoms, 96 k-points, spin-polarised): 2.1 min on 16 vCPUs (AMD EPYC)."]}}